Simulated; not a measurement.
{"formula": "Sr2CuPdO5", "space_group": "Cmc2_1", "property": "orbital make-up of the electronic states", "method": {"name": "r²SCAN+U (U = 3 eV on Cu), with Löwdin's projections of the states", "program": "our DFT code", "known_error": "In our tests on eleven compounds of Cr to Ni, VASP's U, which acts on other orbitals than our DFT code's, gave the d states 1 to 9 points more of the valence edge, in one made the lowest empty state another band's, and moved the d states' centre up by up to 0.4 eV and the anion's p down by up to 0.6 in the five where those were compared, while another choice of orbitals often changes a share by 10 to 60% of itself."}, "notes": ["Our DFT code projects the states on free atoms' orbitals, made orthogonal by Löwdin's method, and our own script averages over energy, so counts and shares are approximate.", "A shell's centre is the mean energy of the middle 80% of its filled states, over all its element's atoms, and its marks are the means around their 10% and 90% points. Its count includes its share of the bonds, so a formally empty shell has one too.", "What a shell has below the lowest energy that is counted, as in the 2s bands of N, O and F, is left out, so its count can be short.", "Energies are from the valence-band top, and states are counted down to −12 eV. A shell may have gaps between its marks, so its centre is a mean and needn't be a level. Weight in a distant band can pull a mark far out, and the centre too.", "The U lowers the filled states of the shell that it acts on and raises the empty ones, so these figures depend on its size.", "The shares of the highest filled and the lowest empty state are means over any states that are degenerate with them. Those within 0.3 eV can differ, since a flatter band nearby can outweigh that state.", "The rest of the states lies in shells that aren't named, such as most elements' outer s, or in no orbital, as between the atoms. Most metals' empty p shells aren't projected on, so their neighbours' counts and shares take in part of that weight.", "The empty d shell of Sr is projected on for the shares, and not for the counts.", "The d shell of Sr is wide enough to take in part of the neighbours' states, so its weight in the filled states can be too high.", "The remaining notes are on the crystal's structure and ground state.", "In our tests on ten oxides and oxychlorides of divalent Cu, the gap in r²SCAN with a U missed measured ones by 0.4 eV on average, and was from 1.0 too narrow to 0.4 too wide.", "r²SCAN+U can choose the wrong magnetic order, or give one to a crystal that really has none.", "Where Cu is beyond divalent, the gap and the moments can be false: r²SCAN with a U gave both to LaCuO₃, whose films are paramagnetic metals (Wang et al., arXiv:2504.07369, 2025)."], "caution": "The crystal's structure or ground state is in some doubt; see the notes after the results.", "structure": {"cell": {"a": 3.343, "b": 14.705, "c": 9.575}, "sites": [["Sr", "4a", 0, 0.119, 0], ["Sr", "4a", 0, 0.1211, 0.3981], ["Cu", "4a", 0, 0.4581, 0.2275], ["Pd", "4a", 0, 0.2157, 0.6922], ["O", "4a", 0, 0.0744, 0.6716], ["O", "4a", 0, 0.2858, 0.062], ["O", "4a", 0, 0.289, 0.3232], ["O", "4a", 0, 0.3518, 0.6971], ["O", "4a", 0, 0.4949, 0.4154]], "relaxed_in": "r²SCAN+U (U = 3 eV on Cu)", "starting_structure": "a calculated one from the Alexandria database"}, "values": {"filled_shells": {"Cu 3d": {"electrons_per_atom": 9.2, "centre_eV": -3.68, "lower_mark_eV": -5.9, "upper_mark_eV": -1.4}, "Pd 4d": {"electrons_per_atom": 8.0, "centre_eV": -4.04, "lower_mark_eV": -6.0, "upper_mark_eV": -1.2}, "O 2p": {"electrons_per_atom": 5.1, "centre_eV": -2.66, "lower_mark_eV": -5.7, "upper_mark_eV": -0.8}}, "shares_within_0.3_eV_of_the_valence_band_top_percent": {"O 2p": 68, "Cu 3d": 23, "Pd 4d": 3, "Sr 4d": 3, "the rest": 2}, "shares_within_0.3_eV_of_the_conduction_band_bottom_percent": {"O 2p": 48, "Pd 4d": 41, "Sr 4d": 4, "the rest": 8}, "shares_of_the_highest_filled_state_percent": {"O 2p": 70, "Cu 3d": 23, "Pd 4d": 4, "Sr 4d": 2, "the rest": 2}, "shares_of_the_lowest_empty_state_percent": {"Pd 4d": 43, "O 2p": 43, "Sr 4d": 5, "the rest": 9}}, "ground_state": {"method": "r²SCAN+U", "program": "our DFT code", "energy_above_hull_meV_per_atom": 74, "magnetic_order": "antiferromagnetic"}, "notes_on_the_results": {"notes": ["The remaining notes are on the crystal's structure and ground state.", "The electrons with a U may settle in several states, and this is the lowest that a search found in this cell."]}, "run_times": {"this_property": ["Our DFT code, r²SCAN+U single point with density of states, 2 runs (36 atoms, 60 k-points, 432-point k-mesh for the density of states, spin-polarised): 5.3 to 5.4 min each on 16 vCPUs (AMD EPYC).", "Of these, the runs added for the analysis of the shells (methods run: r²SCAN+U) used 85 vCPU-minutes.", "Of these, the runs added for the analysis of the band edges (methods run: r²SCAN+U) used 86 vCPU-minutes.", "A calculation may also rest on runs that weren't added for it."]}}